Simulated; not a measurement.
{"formula": "Sc5ZrIn2", "space_group": "Pbam", "property": "a calculation that gave no result", "of": {"calculation": "magnetocrystalline anisotropy", "settings": {"functional": "r2SCAN", "self-consistent": false}}, "method": {"name": "magnetocrystalline anisotropy, for the crystal as relaxed in r²SCAN", "program": "dft"}, "notes": ["The remaining notes are on the crystal's structure and ground state.", "r²SCAN can give a metal moments that are too large, or that the real one lacks, and can choose the wrong order."], "structure": {"cell": {"a": 6.399, "b": 12.804, "c": 4.504}, "sites": [["Sc", "2a", 0, 0, 0], ["Sc", "4g", -0.0011, 0.2494, 0], ["Sc", "4h", 0.2475, 0.624, 0.5], ["Zr", "2c", 0, 0.5, 0], ["In", "4h", 0.2484, 0.8744, 0.5]], "relaxed_in": "r²SCAN", "starting_structure": "a calculated one from the Alexandria database"}, "ground_state": {"method": "r²SCAN", "program": "dft", "energy_above_hull_meV_per_atom": 32, "magnetic_order": "ferromagnetic"}, "notes_on_the_results": {"notes": ["The anisotropy is not settled, since the spins' response to spin–orbit coupling could not be solved."]}, "run_times": {"this_calculation": ["r²SCAN single point with force-theorem magnetic anisotropy, stopped by an error (16 atoms, 96 k-points, spin-polarised): 93 s on 16 vCPUs (AMD EPYC)."]}}